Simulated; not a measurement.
{"formula": "TaV5Cr6", "space_group": "Cmmm", "property": "magnetic ground state among collinear orders", "method": {"name": "r²SCAN", "program": "dft", "known_error": "On metals of V to Ni other than oxides and halides in our tests, it told rightly whether a magnet has a net moment or is an antiferromagnet in 82 of 96, made strong magnets' net moments 14% too large on average, and gave moments to 13 of 22 that have no magnetic order. Its competing phases and elements may have used any of our builds. Put on one zero, their energies agreed within 0.13 meV per atom in nine of ten, but about one magnetic run in fifty ended in another state."}, "notes": ["The moments are spins alone, and a site's is that within a sphere whose radius is about 0.4 of its atom's shortest bond.", "A label such as V1 counts that element's sites, in the structure's order.", "The values with spin–orbit coupling rest on a further run, with no atom moved and the spins started along c. All the others leave it out.", "Moments that are too large can reverse the polarisation's sign, as they do in iron.", "r²SCAN puts the magnetic metals Cr, Fe and Co too low in energy beside many of their compounds, so one that has been made can seem unstable, most of all where that element is among its competing phases.", "In our tests r²SCAN made most magnetic metals' net moments too large, a few by over half. A weak moment can be several times too large, and even a large one may not be real."], "caution": "Some of these results are doubtful; see the notes after them.", "structure": {"cell": {"a": 4.216, "b": 12.633, "c": 5.967}, "sites": [["Ta", "2a", 0, 0, 0], ["V", "2d", 0, 0, 0.5], ["V", "4i", 0, 0.333, 0], ["V", "4j", 0, 0.3333, 0.5], ["Cr", "4l", 0, 0.5, 0.2582], ["Cr", "8n", 0, 0.17, 0.2545]], "relaxed_in": "r²SCAN", "starting_structure": "a calculated one from the Alexandria database"}, "values": {"magnetic_order": "ferrimagnetic", "kind_of_order_is_decided_in_this_method": true, "net_moment_μB_per_formula_unit": 4.39, "magnetisation_T": 0.32, "site_moments_μB": {"Ta": -0.18, "V1": -1.13, "V2": -1.16, "V3": -1.07, "Cr1": 1.62, "Cr2": 1.79}, "spin_polarisation_at_fermi_level_percent": -71, "with_spin_orbit": {"sizes_of_spin_moments_μB": {"Ta": 0.18, "V": 1.11, "Cr": {"from": 1.63, "to": 1.79}}, "net_spin_moment_μB_per_formula_unit": 4.56}, "without_it_on_the_same_k_points": {"sizes_of_spin_moments_μB": {"Ta": 0.18, "V": {"from": 1.06, "to": 1.16}, "Cr": {"from": 1.63, "to": 1.8}}, "net_spin_moment_μB_per_formula_unit": 4.59}, "list_of_orders": [{"order": "the ground state's order (spins opposed in all of the Cr2–V3 pairs at 2.53 Å, all of the Cr1–V3 pairs at 2.55 Å and none of the Cr1–Cr1 pairs at 2.89 Å)", "energy_meV_per_magnetic_atom": 0}, {"order": "spins opposed in none of the Cr2–V3 pairs at 2.53 Å, all of the Cr1–V3 pairs at 2.55 Å and none of the Cr1–Cr1 pairs at 2.89 Å (0.6 to 1.1 μB on V and 1.1 to 1.5 μB on Cr)", "energy_meV_per_magnetic_atom": 38}, {"order": "spins opposed in all of the Cr1–Cr1 pairs at 2.89 Å (no moment on V and 0.4 to 0.9 μB on Cr)", "energy_meV_per_magnetic_atom": 55}]}, "ground_state": {"method": "r²SCAN", "program": "dft", "energy_above_hull_meV_per_atom": 87}, "notes_on_the_results": {"notes": ["By their coarse meshes of k-points, the list's energies can be several meV off.", "The polarisation is averaged over about 0.1 eV, and is negative since it favours the minority spin.", "Spins are opposed in all of the Cr2–V3 pairs at 2.53 Å and in all of the Cr1–V3 pairs at 2.55 Å.", "This is the lowest state found from 94 collinear starts. The list's distances and energies, per V or Cr atom, are from rougher runs with fewer k-points, on the structure relaxed from parallel spins. Some spins of a parallel start turned over by themselves, so there is no relaxed parallel state to compare with. The list leaves out the state without moments, which lies at +63."]}}